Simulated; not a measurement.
{"material": "monolayer SnS₂ on WSi₂(110)", "family": "contacts to monolayer semiconductors", "design": {"channel": "SnS2", "contact": "WSi2", "face": null}, "system": "monolayer SnS₂ on WSi₂(110)", "channel": "SnS₂", "contact": "WSi₂", "contact_structure": "C11b", "contact_face": "(110)", "method": "One unstrained sheet on a slab of the contact, relaxed in r²SCAN+rVV10 by our DFT code, with 0.1 eV of Gaussian smearing, from a structure that the learned potential PET-MAD had chosen and relaxed. The free sheet's HSE06 band edges, with spin–orbit shifts from r²SCAN in VASP, are placed by the electrostatic potential at the sheet's innermost atoms. The values are the cells' weighted mean.", "check_against_measurements": {"summary": "Against published spectra of 18 monolayers on clean conductors (such as those of Bruix et al.), hole barriers were 0.20 eV off (root mean square, and 0.64 at worst), and the change from one channel to another 0.13 eV off, while three monolayer transistors' electron barriers (Xing et al. and Liu et al.) were 0.16 to 0.63 eV under the calculated ones. The change from one contact to another is much less sure: in those spectra it was 0.23 eV off, no better than predicting no change (0.20), and in devices, mostly of thicker flakes that were calculated as one sheet, it was 0.34 eV off against 0.42, a gain that rests on one laboratory's series, with only 5 of 14 large calculated changes measured at half their size or more. One more measured contact gave no result, as its relaxation didn't settle. A later comparison, with one spectrum each of MoSSe, WSSe, PtTe₂, phosphorene, arsenene and PbI₂ (such as that of Sakano et al.), was worse: their hole barriers were 0.38 eV off (0.73 for phosphorene), and a change of channel 0.41 eV, against 0.73 for predicting none. Beyond those, only the dichalcogenides of Mo and W, PtSe₂, InSe and GaSe were compared. The other properties, the metallic compounds and most of the other contacts weren't.", "properties": {"electron barrier": {"bar": "missed, with an error of 0.23 eV in a change of contact in spectra, against 0.20 for predicting no change, though it met the bar in devices and, over all the spectra, for a change of channel", "least_change_taken_as_resolved": "0.45 eV"}, "hole barrier": {"bar": "missed, with an error of 0.23 eV in a change of contact in spectra, against 0.20 for predicting no change, though it met the bar in devices and, over all the spectra, for a change of channel", "least_change_taken_as_resolved": "0.45 eV"}}, "failed": {"a barrier's change between two contacts, against spectra": "an error in a change of 0.23 eV, against a bar of 0.40 and 0.20 for predicting no change, though it beat that against devices"}}, "limits": "This is an ideal, clean and static contact to an undoped sheet, unlike a metal that is evaporated straight onto one. The free sheet's edges are moved rigidly, which leaves out the contact's screening of the gap and the mixing of their states. Barriers read from transistors can be far lower. Only pure Fe, Co and Ni have spin, and no charge density wave is looked for, though a contact's free top layer can relax into one. The sheet can shift one thin slab's work function by up to about 0.3 eV.", "caution": "Some of these results are doubtful; see the notes after them.", "definitions": "The electron barrier is the sheet's conduction edge less the Fermi level, and the hole barrier the Fermi level less its valence edge. The spacing is between the two facing planes of atoms. The work of separation parts the two without letting either relax.", "free_sheet": {"structure": "1T", "lattice_A": [3.655, 3.655], "ionisation_energy_eV": 7.399, "electron_affinity_eV": 4.935}, "values": {"electron_barrier_eV": 0.413, "hole_barrier_eV": 2.051, "work_function_of_slab_underside_eV": 4.275, "vacuum_level_change_on_adding_sheet_eV": 1.17, "rigid_work_of_separation_J_per_m2": 3.013, "spacing_between_outer_planes_A": 2.283}, "cells": [{"contact_thickness": "4 planes", "contact_strains": [-0.024, -0.031], "area_A2": 150.42, "weight": 0.5, "values": {"electron_barrier_eV": 0.423, "hole_barrier_eV": 2.041, "work_function_of_slab_underside_eV": 4.278, "vacuum_level_change_on_adding_sheet_eV": 1.177, "rigid_work_of_separation_J_per_m2": 2.98, "spacing_between_outer_planes_A": 2.287}, "largest_force_eV_per_A": 0.038, "structure_from_learned_potential": {"cell_A": [[-3.655, 12.662, 0.0], [-9.138, -9.496, 0.0], [0.0, 0.0, 27.354]], "symbols": ["Sn", "S", "S", "Sn", "S", "S", "Sn", "S", "S", "Sn", "S", "S", "Sn", "S", "S", "Sn", "S", "S", "Sn", "S", "S", "Sn", "S", "S", "Sn", "S", "S", "Sn", "S", "S", "Sn", "S", "S", "Sn", "S", "S", "Sn", "S", "S", "W", "W", "W", "W", "W", "W", "W", "W", "W", "Si", "Si", "Si", "Si", "Si", "Si", "Si", "Si", "Si", "Si", "Si", "Si", "Si", "Si", "Si", "Si", "Si", "Si", "W", "W", "W", "W", "W", "W", "W", "W", "W", "Si", "Si", "Si", "Si", "Si", "Si", "Si", "Si", "Si", "Si", "Si", "Si", "Si", "Si", "Si", "Si", "Si", "Si", "W", "W", "W", "W", "W", "W", "W", "W", "W", "Si", "Si", "Si", "Si", "Si", "Si", "Si", "Si", "Si", "Si", "Si", "Si", "Si", "Si", "Si", "Si", "Si", "Si", "W", "W", "W", "W", "W", "W", "W", "W", "W", "Si", "Si", "Si", "Si", "Si", "Si", "Si", "Si", "Si", "Si", "Si", "Si", "Si", "Si", "Si", "Si", "Si", "Si"], "positions_A": [[-18.688, -4.608, 18.042], [-18.618, -2.676, 19.722], [-16.804, -3.626, 16.647], [-20.725, -1.584, 18.712], [-20.354, 0.67, 19.889], [-18.691, -0.591, 16.676], [-22.336, 1.338, 18.114], [-22.453, 3.65, 19.298], [-20.189, 2.408, 16.196], [-16.937, -1.507, 18.184], [-16.756, 0.772, 19.344], [-15.323, -0.33, 16.293], [-18.808, 1.513, 18.137], [-18.778, 3.682, 19.553], [-16.902, 3.113, 16.246], [-20.551, 4.813, 18.146], [-20.596, 6.885, 19.56], [-18.71, 5.9, 16.684], [-14.959, 1.81, 17.669], [-15.011, 3.693, 19.439], [-12.995, 2.957, 16.27], [-16.954, 4.764, 18.242], [-16.97, 6.859, 19.659], [-15.35, 6.002, 15.589], [-18.719, 8.002, 18.19], [-18.666, 10.229, 19.509], [-17.215, 8.853, 16.254], [-11.343, 1.561, 17.662], [-11.316, 3.63, 19.292], [-9.21, 2.501, 16.265], [-13.189, 5.134, 18.283], [-13.354, 6.902, 20.354], [-10.91, 5.938, 16.058], [-14.87, 7.868, 18.499], [-15.307, 10.154, 19.556], [-12.656, 8.828, 15.537], [-16.934, 11.065, 17.79], [-16.874, 13.298, 19.118], [-15.092, 11.931, 16.252], [-2.442, 8.468, 13.904], [-5.432, 5.307, 13.916], [-1.21, 4.223, 13.876], [-8.557, 2.136, 13.92], [-4.236, 1.0, 13.971], [-0.018, -0.03, 13.908], [-7.346, -2.07, 13.98], [-3.035, -3.197, 13.932], [-6.116, -6.344, 13.888], [-4.282, 10.196, 13.886], [-7.36, 7.027, 13.934], [-3.025, 6.005, 13.982], [-10.375, 3.873, 13.877], [-6.125, 2.842, 14.336], [-1.765, 1.705, 13.844], [-9.148, -0.289, 13.933], [-4.9, -1.473, 13.885], [-7.84, -4.592, 13.8], [-2.439, -0.768, 13.9], [-5.455, -3.888, 14.429], [-4.852, 7.739, 13.873], [-8.54, -7.073, 14.116], [-7.868, 4.59, 13.945], [-3.728, 3.536, 13.828], [-10.97, 1.418, 13.852], [-6.686, 0.407, 13.952], [-9.816, -2.744, 13.826], [-10.052, 0.528, 11.643], [-3.96, 6.859, 11.643], [-8.833, -3.693, 11.643], [-7.006, 3.693, 11.643], [-2.741, 2.638, 11.643], [-7.615, -7.914, 11.643], [-5.787, -0.528, 11.643], [-1.523, -1.583, 11.643], [-8.224, 7.914, 11.643], [-11.887, 2.294, 11.655], [-5.795, 8.625, 11.655], [-10.669, -1.927, 11.655], [-8.841, 5.459, 11.655], [-4.577, 4.404, 11.655], [-9.45, -6.148, 11.655], [-7.623, 1.239, 11.655], [-3.358, 0.183, 11.655], [-6.404, -2.982, 11.655], [-0.906, 0.872, 11.655], [-3.952, -2.294, 11.655], [-3.343, 9.313, 11.655], [-6.998, -5.459, 11.655], [-6.389, 6.148, 11.655], [-2.124, 5.092, 11.655], [-9.435, 2.982, 11.655], [-5.17, 1.927, 11.655], [-8.216, -1.239, 11.655], [-8.529, 2.11, 9.416], [-2.437, 8.441, 9.416], [-7.31, -2.11, 9.416], [-5.483, 5.276, 9.416], [-1.218, 4.221, 9.416], [-6.092, -6.331, 9.416], [-4.264, 1.055, 9.416], [0.0, 0.0, 9.416], [-3.046, -3.166, 9.416], [-10.364, 3.876, 9.343], [-4.272, 10.208, 9.343], [-9.146, -0.344, 9.343], [-7.318, 7.042, 9.343], [-3.054, 5.987, 9.343], [-7.927, -4.565, 9.343], [-6.1, 2.821, 9.343], [-1.835, 1.766, 9.343], [-4.881, -1.399, 9.343], [-8.521, -7.042, 9.343], [-2.429, -0.711, 9.343], [-10.958, 1.399, 9.343], [-5.475, -3.876, 9.343], [-4.866, 7.73, 9.343], [-9.739, -2.821, 9.343], [-7.912, 4.565, 9.343], [-3.647, 3.51, 9.343], [-6.693, 0.344, 9.343], [-7.006, 3.693, 7.184], [-10.052, 0.528, 7.184], [-5.787, -0.528, 7.184], [-3.96, 6.859, 7.184], [-8.833, -3.693, 7.184], [-4.569, -4.748, 7.184], [-2.741, 2.638, 7.184], [-7.615, -7.914, 7.184], [-1.523, -1.583, 7.184], [-8.841, 5.459, 7.0], [-11.887, 2.294, 7.0], [-7.623, 1.239, 7.0], [-5.795, 8.625, 7.0], [-10.669, -1.927, 7.0], [-6.404, -2.982, 7.0], [-4.577, 4.404, 7.0], [-9.45, -6.148, 7.0], [-3.358, 0.183, 7.0], [-6.998, -5.459, 7.0], [-0.906, 0.872, 7.0], [-9.435, 2.982, 7.0], [-3.952, -2.294, 7.0], [-3.343, 9.313, 7.0], [-8.216, -1.239, 7.0], [-6.389, 6.148, 7.0], [-2.124, 5.092, 7.0], [-5.17, 1.927, 7.0]]}, "structure_after_dft": {"cell_A": [[-3.655, 12.662, 0.0], [-9.138, -9.496, 0.0], [0.0, 0.0, 27.354]], "symbols": ["Sn", "S", "S", "Sn", "S", "S", "Sn", "S", "S", "Sn", "S", "S", "Sn", "S", "S", "Sn", "S", "S", "Sn", "S", "S", "Sn", "S", "S", "Sn", "S", "S", "Sn", "S", "S", "Sn", "S", "S", "Sn", "S", "S", "Sn", "S", "S", "W", "W", "W", "W", "W", "W", "W", "W", "W", "Si", "Si", "Si", "Si", "Si", "Si", "Si", "Si", "Si", "Si", "Si", "Si", "Si", "Si", "Si", "Si", "Si", "Si", "W", "W", "W", "W", "W", "W", "W", "W", "W", "Si", "Si", "Si", "Si", "Si", "Si", "Si", "Si", "Si", "Si", "Si", "Si", "Si", "Si", "Si", "Si", "Si", "Si", "W", "W", "W", "W", "W", "W", "W", "W", "W", "Si", "Si", "Si", "Si", "Si", "Si", "Si", "Si", "Si", "Si", "Si", "Si", "Si", "Si", "Si", "Si", "Si", "Si", "W", "W", "W", "W", "W", "W", "W", "W", "W", "Si", "Si", "Si", "Si", "Si", "Si", "Si", "Si", "Si", "Si", "Si", "Si", "Si", "Si", "Si", "Si", "Si", "Si"], "positions_A": [[-18.651, -4.539, 18.026], [-18.572, -2.585, 19.682], [-16.708, -3.559, 16.653], [-20.748, -1.553, 18.752], [-20.265, 0.74, 19.807], [-18.691, -0.556, 16.655], [-22.275, 1.367, 18.124], [-22.376, 3.708, 19.28], [-20.228, 2.515, 16.049], [-16.871, -1.436, 18.129], [-16.756, 0.809, 19.317], [-15.208, -0.308, 16.334], [-18.722, 1.652, 17.99], [-18.674, 3.759, 19.456], [-16.898, 2.953, 16.215], [-20.476, 4.918, 18.193], [-20.554, 6.986, 19.558], [-18.685, 5.912, 16.675], [-14.926, 1.824, 17.761], [-14.818, 3.523, 19.65], [-13.0, 2.941, 16.342], [-16.649, 4.925, 18.281], [-17.022, 7.054, 19.885], [-15.309, 6.03, 15.602], [-18.628, 8.041, 18.228], [-18.611, 10.299, 19.474], [-17.114, 8.936, 16.273], [-11.299, 1.649, 17.731], [-11.221, 3.668, 19.352], [-9.24, 2.535, 16.327], [-13.202, 5.115, 18.477], [-13.27, 6.918, 20.506], [-10.896, 5.968, 16.049], [-14.881, 7.848, 18.684], [-15.199, 10.225, 19.591], [-12.637, 8.831, 15.568], [-16.837, 11.092, 17.813], [-16.807, 13.274, 19.13], [-15.071, 12.062, 16.288], [-2.444, 8.478, 13.894], [-5.451, 5.284, 13.885], [-1.208, 4.226, 13.84], [-8.567, 2.144, 13.901], [-4.236, 1.001, 13.963], [-0.014, -0.031, 13.896], [-7.349, -2.08, 13.937], [-3.018, -3.197, 13.9], [-6.107, -6.32, 13.853], [-4.298, 10.201, 13.86], [-7.377, 7.027, 13.942], [-3.044, 6.006, 14.024], [-10.395, 3.879, 13.876], [-6.144, 2.862, 14.439], [-1.75, 1.718, 13.855], [-9.146, -0.297, 13.916], [-4.882, -1.499, 13.894], [-7.842, -4.595, 13.798], [-2.434, -0.76, 13.918], [-5.447, -3.89, 14.464], [-4.844, 7.719, 13.884], [-8.529, -7.067, 14.153], [-7.86, 4.581, 13.916], [-3.728, 3.534, 13.835], [-10.948, 1.413, 13.846], [-6.69, 0.44, 14.019], [-9.836, -2.754, 13.842], [-10.052, 0.528, 11.636], [-3.96, 6.859, 11.636], [-8.833, -3.693, 11.636], [-7.006, 3.693, 11.636], [-2.741, 2.638, 11.636], [-7.615, -7.914, 11.636], [-5.787, -0.528, 11.636], [-1.523, -1.583, 11.636], [-8.224, 7.914, 11.636], [-11.887, 2.294, 11.65], [-5.795, 8.625, 11.65], [-10.669, -1.927, 11.65], [-8.841, 5.459, 11.65], [-4.577, 4.404, 11.65], [-9.45, -6.148, 11.65], [-7.623, 1.239, 11.65], [-3.358, 0.183, 11.65], [-6.404, -2.982, 11.65], [-0.906, 0.872, 11.65], [-3.952, -2.294, 11.65], [-3.343, 9.313, 11.65], [-6.998, -5.459, 11.65], [-6.389, 6.148, 11.65], [-2.124, 5.092, 11.65], [-9.435, 2.982, 11.65], [-5.17, 1.927, 11.65], [-8.216, -1.239, 11.65], [-8.529, 2.11, 9.377], [-2.437, 8.441, 9.377], [-7.31, -2.11, 9.377], [-5.483, 5.276, 9.377], [-1.218, 4.221, 9.377], [-6.092, -6.331, 9.377], [-4.264, 1.055, 9.377], [0.0, 0.0, 9.377], [-3.046, -3.166, 9.377], [-10.364, 3.876, 9.339], [-4.272, 10.208, 9.339], [-9.146, -0.344, 9.339], [-7.318, 7.042, 9.339], [-3.054, 5.987, 9.339], [-7.927, -4.565, 9.339], [-6.1, 2.821, 9.339], [-1.835, 1.766, 9.339], [-4.881, -1.399, 9.339], [-8.521, -7.042, 9.339], [-2.429, -0.711, 9.339], [-10.958, 1.399, 9.339], [-5.475, -3.876, 9.339], [-4.866, 7.73, 9.339], [-9.739, -2.821, 9.339], [-7.912, 4.565, 9.339], [-3.647, 3.51, 9.339], [-6.693, 0.344, 9.339], [-7.006, 3.693, 7.178], [-10.052, 0.528, 7.178], [-5.787, -0.528, 7.178], [-3.96, 6.859, 7.178], [-8.833, -3.693, 7.178], [-4.569, -4.748, 7.178], [-2.741, 2.638, 7.178], [-7.615, -7.914, 7.178], [-1.523, -1.583, 7.178], [-8.841, 5.459, 7.025], [-11.887, 2.294, 7.025], [-7.623, 1.239, 7.025], [-5.795, 8.625, 7.025], [-10.669, -1.927, 7.025], [-6.404, -2.982, 7.025], [-4.577, 4.404, 7.025], [-9.45, -6.148, 7.025], [-3.358, 0.183, 7.025], [-6.998, -5.459, 7.025], [-0.906, 0.872, 7.025], [-9.435, 2.982, 7.025], [-3.952, -2.294, 7.025], [-3.343, 9.313, 7.025], [-8.216, -1.239, 7.025], [-6.389, 6.148, 7.025], [-2.124, 5.092, 7.025], [-5.17, 1.927, 7.025]]}}, {"contact_thickness": "5 planes", "contact_strains": [-0.024, -0.031], "area_A2": 150.42, "weight": 0.5, "values": {"electron_barrier_eV": 0.403, "hole_barrier_eV": 2.061, "work_function_of_slab_underside_eV": 4.273, "vacuum_level_change_on_adding_sheet_eV": 1.162, "rigid_work_of_separation_J_per_m2": 3.047, "spacing_between_outer_planes_A": 2.279}, "largest_force_eV_per_A": 0.027, "structure_from_learned_potential": {"cell_A": [[-3.655, 12.662, 0.0], [-9.138, -9.496, 0.0], [0.0, 0.0, 29.711]], "symbols": ["Sn", "S", "S", "Sn", "S", "S", "Sn", "S", "S", "Sn", "S", "S", "Sn", "S", "S", "Sn", "S", "S", "Sn", "S", "S", "Sn", "S", "S", "Sn", "S", "S", "Sn", "S", "S", "Sn", "S", "S", "Sn", "S", "S", "Sn", "S", "S", "W", "W", "W", "W", "W", "W", "W", "W", "W", "Si", "Si", "Si", "Si", "Si", "Si", "Si", "Si", "Si", "Si", "Si", "Si", "Si", "Si", "Si", "Si", "Si", "Si", "W", "W", "W", "W", "W", "W", "W", "W", "W", "Si", "Si", "Si", "Si", "Si", "Si", "Si", "Si", "Si", "Si", "Si", "Si", "Si", "Si", "Si", "Si", "Si", "Si", "W", "W", "W", "W", "W", "W", "W", "W", "W", "Si", "Si", "Si", "Si", "Si", "Si", "Si", "Si", "Si", "Si", "Si", "Si", "Si", "Si", "Si", "Si", "Si", "Si", "W", "W", "W", "W", "W", "W", "W", "W", "W", "Si", "Si", "Si", "Si", "Si", "Si", "Si", "Si", "Si", "Si", "Si", "Si", "Si", "Si", "Si", "Si", "Si", "Si", "W", "W", "W", "W", "W", "W", "W", "W", "W", "Si", "Si", "Si", "Si", "Si", "Si", "Si", "Si", "Si", "Si", "Si", "Si", "Si", "Si", "Si", "Si", "Si", "Si"], "positions_A": [[-18.702, -4.644, 20.306], [-18.658, -2.696, 21.961], [-16.805, -3.673, 18.942], [-20.782, -1.619, 20.968], [-20.352, 0.662, 22.086], [-18.718, -0.598, 18.94], [-22.311, 1.315, 20.345], [-22.426, 3.618, 21.541], [-20.269, 2.343, 18.425], [-16.96, -1.527, 20.436], [-16.789, 0.716, 21.631], [-15.313, -0.363, 18.576], [-18.766, 1.562, 20.346], [-18.725, 3.684, 21.784], [-16.973, 2.895, 18.492], [-20.513, 4.832, 20.474], [-20.624, 6.889, 21.868], [-18.725, 5.889, 18.994], [-14.981, 1.775, 20.022], [-14.896, 3.482, 21.912], [-13.008, 2.922, 18.564], [-16.75, 4.848, 20.556], [-17.096, 6.976, 22.16], [-15.43, 5.902, 17.84], [-18.712, 7.979, 20.534], [-18.68, 10.244, 21.769], [-17.215, 8.825, 18.551], [-11.341, 1.536, 19.936], [-11.273, 3.57, 21.584], [-9.211, 2.466, 18.567], [-13.249, 5.032, 20.716], [-13.344, 6.861, 22.711], [-10.924, 5.932, 18.346], [-14.973, 7.768, 20.93], [-15.261, 10.154, 21.801], [-12.818, 8.673, 17.871], [-16.932, 11.027, 20.051], [-16.843, 13.22, 21.381], [-15.098, 11.918, 18.526], [-2.432, 8.459, 16.178], [-5.436, 5.307, 16.198], [-1.236, 4.196, 16.149], [-8.557, 2.142, 16.201], [-4.223, 1.025, 16.255], [-0.016, -0.04, 16.189], [-7.31, -2.037, 16.211], [-3.027, -3.202, 16.203], [-6.126, -6.339, 16.165], [-4.278, 10.188, 16.176], [-7.372, 7.029, 16.222], [-3.023, 6.002, 16.268], [-10.378, 3.878, 16.17], [-6.142, 2.858, 16.743], [-1.756, 1.693, 16.115], [-9.137, -0.286, 16.219], [-4.868, -1.454, 16.264], [-7.854, -4.56, 16.131], [-2.439, -0.772, 16.195], [-5.46, -3.876, 16.719], [-4.847, 7.73, 16.164], [-8.541, -7.08, 16.426], [-7.868, 4.59, 16.231], [-3.745, 3.537, 16.099], [-10.963, 1.411, 16.141], [-6.672, 0.433, 16.231], [-9.781, -2.75, 16.16], [-10.052, 0.528, 13.915], [-3.96, 6.859, 13.915], [-8.833, -3.693, 13.915], [-7.006, 3.693, 13.915], [-2.741, 2.638, 13.915], [-7.615, -7.914, 13.915], [-5.787, -0.528, 13.915], [-1.523, -1.583, 13.915], [-8.224, 7.914, 13.915], [-11.887, 2.294, 13.947], [-5.795, 8.625, 13.947], [-10.669, -1.927, 13.947], [-8.841, 5.459, 13.947], [-4.577, 4.404, 13.947], [-9.45, -6.148, 13.947], [-7.623, 1.239, 13.947], [-3.358, 0.183, 13.947], [-6.404, -2.982, 13.947], [-0.906, 0.872, 13.947], [-3.952, -2.294, 13.947], [-3.343, 9.313, 13.947], [-6.998, -5.459, 13.947], [-6.389, 6.148, 13.947], [-2.124, 5.092, 13.947], [-9.435, 2.982, 13.947], [-5.17, 1.927, 13.947], [-8.216, -1.239, 13.947], [-8.529, 2.11, 11.668], [-2.437, 8.441, 11.668], [-7.31, -2.11, 11.668], [-5.483, 5.276, 11.668], [-1.218, 4.221, 11.668], [-6.092, -6.331, 11.668], [-4.264, 1.055, 11.668], [0.0, 0.0, 11.668], [-3.046, -3.166, 11.668], [-10.364, 3.876, 11.648], [-4.272, 10.208, 11.648], [-9.146, -0.344, 11.648], [-7.318, 7.042, 11.648], [-3.054, 5.987, 11.648], [-7.927, -4.565, 11.648], [-6.1, 2.821, 11.648], [-1.835, 1.766, 11.648], [-4.881, -1.399, 11.648], [-8.521, -7.042, 11.648], [-2.429, -0.711, 11.648], [-10.958, 1.399, 11.648], [-5.475, -3.876, 11.648], [-4.866, 7.73, 11.648], [-9.739, -2.821, 11.648], [-7.912, 4.565, 11.648], [-3.647, 3.51, 11.648], [-6.693, 0.344, 11.648], [-7.006, 3.693, 9.424], [-10.052, 0.528, 9.424], [-5.787, -0.528, 9.424], [-3.96, 6.859, 9.424], [-8.833, -3.693, 9.424], [-4.569, -4.748, 9.424], [-2.741, 2.638, 9.424], [-7.615, -7.914, 9.424], [-1.523, -1.583, 9.424], [-8.841, 5.459, 9.349], [-11.887, 2.294, 9.349], [-7.623, 1.239, 9.349], [-5.795, 8.625, 9.349], [-10.669, -1.927, 9.349], [-6.404, -2.982, 9.349], [-4.577, 4.404, 9.349], [-9.45, -6.148, 9.349], [-3.358, 0.183, 9.349], [-6.998, -5.459, 9.349], [-0.906, 0.872, 9.349], [-9.435, 2.982, 9.349], [-3.952, -2.294, 9.349], [-3.343, 9.313, 9.349], [-8.216, -1.239, 9.349], [-6.389, 6.148, 9.349], [-2.124, 5.092, 9.349], [-5.17, 1.927, 9.349], [-5.483, 5.276, 7.192], [-8.529, 2.11, 7.192], [-4.264, 1.055, 7.192], [-2.437, 8.441, 7.192], [-7.31, -2.11, 7.192], [-3.046, -3.166, 7.192], [-1.218, 4.221, 7.192], [-6.092, -6.331, 7.192], [0.0, 0.0, 7.192], [-7.318, 7.042, 7.0], [-10.364, 3.876, 7.0], [-6.1, 2.821, 7.0], [-4.272, 10.208, 7.0], [-9.146, -0.344, 7.0], [-4.881, -1.399, 7.0], [-3.054, 5.987, 7.0], [-7.927, -4.565, 7.0], [-1.835, 1.766, 7.0], [-5.475, -3.876, 7.0], [-8.521, -7.042, 7.0], [-7.912, 4.565, 7.0], [-2.429, -0.711, 7.0], [-10.958, 1.399, 7.0], [-6.693, 0.344, 7.0], [-4.866, 7.73, 7.0], [-9.739, -2.821, 7.0], [-3.647, 3.51, 7.0]]}, "structure_after_dft": {"cell_A": [[-3.655, 12.662, 0.0], [-9.138, -9.496, 0.0], [0.0, 0.0, 29.711]], "symbols": ["Sn", "S", "S", "Sn", "S", "S", "Sn", "S", "S", "Sn", "S", "S", "Sn", "S", "S", "Sn", "S", "S", "Sn", "S", "S", "Sn", "S", "S", "Sn", "S", "S", "Sn", "S", "S", "Sn", "S", "S", "Sn", "S", "S", "Sn", "S", "S", "W", "W", "W", "W", "W", "W", "W", "W", "W", "Si", "Si", "Si", "Si", "Si", "Si", "Si", "Si", "Si", "Si", "Si", "Si", "Si", "Si", "Si", "Si", "Si", "Si", "W", "W", "W", "W", "W", "W", "W", "W", "W", "Si", "Si", "Si", "Si", "Si", "Si", "Si", "Si", "Si", "Si", "Si", "Si", "Si", "Si", "Si", "Si", "Si", "Si", "W", "W", "W", "W", "W", "W", "W", "W", "W", "Si", "Si", "Si", "Si", "Si", "Si", "Si", "Si", "Si", "Si", "Si", "Si", "Si", "Si", "Si", "Si", "Si", "Si", "W", "W", "W", "W", "W", "W", "W", "W", "W", "Si", "Si", "Si", "Si", "Si", "Si", "Si", "Si", "Si", "Si", "Si", "Si", "Si", "Si", "Si", "Si", "Si", "Si", "W", "W", "W", "W", "W", "W", "W", "W", "W", "Si", "Si", "Si", "Si", "Si", "Si", "Si", "Si", "Si", "Si", "Si", "Si", "Si", "Si", "Si", "Si", "Si", "Si"], "positions_A": [[-18.686, -4.584, 20.292], [-18.614, -2.637, 21.955], [-16.749, -3.594, 18.936], [-20.791, -1.587, 21.047], [-20.316, 0.689, 22.138], [-18.714, -0.572, 18.94], [-22.319, 1.324, 20.41], [-22.414, 3.677, 21.552], [-20.268, 2.496, 18.372], [-16.915, -1.47, 20.42], [-16.801, 0.771, 21.618], [-15.233, -0.336, 18.621], [-18.802, 1.599, 20.329], [-18.733, 3.723, 21.759], [-17.001, 2.825, 18.404], [-20.513, 4.874, 20.455], [-20.592, 6.942, 21.832], [-18.712, 5.884, 18.962], [-14.971, 1.788, 20.061], [-14.832, 3.48, 21.958], [-13.039, 2.912, 18.633], [-16.697, 4.863, 20.588], [-17.047, 6.994, 22.136], [-15.393, 5.941, 17.876], [-18.672, 8.007, 20.506], [-18.65, 10.264, 21.752], [-17.141, 8.911, 18.566], [-11.343, 1.613, 20.012], [-11.252, 3.636, 21.626], [-9.279, 2.521, 18.607], [-13.243, 5.081, 20.765], [-13.315, 6.886, 22.79], [-10.928, 5.998, 18.362], [-14.906, 7.818, 20.945], [-15.262, 10.182, 21.868], [-12.664, 8.804, 17.862], [-16.878, 11.063, 20.086], [-16.846, 13.237, 21.415], [-15.089, 12.04, 18.584], [-2.443, 8.474, 16.174], [-5.449, 5.288, 16.176], [-1.217, 4.217, 16.132], [-8.566, 2.142, 16.189], [-4.22, 1.037, 16.241], [-0.013, -0.039, 16.184], [-7.342, -2.067, 16.234], [-3.018, -3.202, 16.185], [-6.113, -6.324, 16.144], [-4.298, 10.194, 16.156], [-7.383, 7.026, 16.223], [-3.042, 6.002, 16.309], [-10.394, 3.887, 16.169], [-6.144, 2.861, 16.737], [-1.733, 1.717, 16.127], [-9.146, -0.3, 16.226], [-4.864, -1.481, 16.288], [-7.849, -4.594, 16.092], [-2.437, -0.757, 16.195], [-5.454, -3.892, 16.747], [-4.845, 7.721, 16.179], [-8.524, -7.074, 16.478], [-7.862, 4.578, 16.21], [-3.732, 3.549, 16.106], [-10.946, 1.411, 16.139], [-6.687, 0.443, 16.249], [-9.831, -2.758, 16.138], [-10.052, 0.528, 13.918], [-3.96, 6.859, 13.918], [-8.833, -3.693, 13.918], [-7.006, 3.693, 13.918], [-2.741, 2.638, 13.918], [-7.615, -7.914, 13.918], [-5.787, -0.528, 13.918], [-1.523, -1.583, 13.918], [-8.224, 7.914, 13.918], [-11.887, 2.294, 13.942], [-5.795, 8.625, 13.942], [-10.669, -1.927, 13.942], [-8.841, 5.459, 13.942], [-4.577, 4.404, 13.942], [-9.45, -6.148, 13.942], [-7.623, 1.239, 13.942], [-3.358, 0.183, 13.942], [-6.404, -2.982, 13.942], [-0.906, 0.872, 13.942], [-3.952, -2.294, 13.942], [-3.343, 9.313, 13.942], [-6.998, -5.459, 13.942], [-6.389, 6.148, 13.942], [-2.124, 5.092, 13.942], [-9.435, 2.982, 13.942], [-5.17, 1.927, 13.942], [-8.216, -1.239, 13.942], [-8.529, 2.11, 11.647], [-2.437, 8.441, 11.647], [-7.31, -2.11, 11.647], [-5.483, 5.276, 11.647], [-1.218, 4.221, 11.647], [-6.092, -6.331, 11.647], [-4.264, 1.055, 11.647], [0.0, 0.0, 11.647], [-3.046, -3.166, 11.647], [-10.364, 3.876, 11.645], [-4.272, 10.208, 11.645], [-9.146, -0.344, 11.645], [-7.318, 7.042, 11.645], [-3.054, 5.987, 11.645], [-7.927, -4.565, 11.645], [-6.1, 2.821, 11.645], [-1.835, 1.766, 11.645], [-4.881, -1.399, 11.645], [-8.521, -7.042, 11.645], [-2.429, -0.711, 11.645], [-10.958, 1.399, 11.645], [-5.475, -3.876, 11.645], [-4.866, 7.73, 11.645], [-9.739, -2.821, 11.645], [-7.912, 4.565, 11.645], [-3.647, 3.51, 11.645], [-6.693, 0.344, 11.645], [-7.006, 3.693, 9.383], [-10.052, 0.528, 9.383], [-5.787, -0.528, 9.383], [-3.96, 6.859, 9.383], [-8.833, -3.693, 9.383], [-4.569, -4.748, 9.383], [-2.741, 2.638, 9.383], [-7.615, -7.914, 9.383], [-1.523, -1.583, 9.383], [-8.841, 5.459, 9.342], [-11.887, 2.294, 9.342], [-7.623, 1.239, 9.342], [-5.795, 8.625, 9.342], [-10.669, -1.927, 9.342], [-6.404, -2.982, 9.342], [-4.577, 4.404, 9.342], [-9.45, -6.148, 9.342], [-3.358, 0.183, 9.342], [-6.998, -5.459, 9.342], [-0.906, 0.872, 9.342], [-9.435, 2.982, 9.342], [-3.952, -2.294, 9.342], [-3.343, 9.313, 9.342], [-8.216, -1.239, 9.342], [-6.389, 6.148, 9.342], [-2.124, 5.092, 9.342], [-5.17, 1.927, 9.342], [-5.483, 5.276, 7.184], [-8.529, 2.11, 7.184], [-4.264, 1.055, 7.184], [-2.437, 8.441, 7.184], [-7.31, -2.11, 7.184], [-3.046, -3.166, 7.184], [-1.218, 4.221, 7.184], [-6.092, -6.331, 7.184], [0.0, 0.0, 7.184], [-7.318, 7.042, 7.025], [-10.364, 3.876, 7.025], [-6.1, 2.821, 7.025], [-4.272, 10.208, 7.025], [-9.146, -0.344, 7.025], [-4.881, -1.399, 7.025], [-3.054, 5.987, 7.025], [-7.927, -4.565, 7.025], [-1.835, 1.766, 7.025], [-5.475, -3.876, 7.025], [-8.521, -7.042, 7.025], [-7.912, 4.565, 7.025], [-2.429, -0.711, 7.025], [-10.958, 1.399, 7.025], [-6.693, 0.344, 7.025], [-4.866, 7.73, 7.025], [-9.739, -2.821, 7.025], [-3.647, 3.51, 7.025]]}}], "notes_on_the_results": {"notes": ["in the first cell, the contact's top atoms have rearranged, by up to 0.49 Å over the learned potential's relaxation and DFT's, while the slab's underside was held flat, so the barriers and the step in the vacuum level include any change that this makes in the contact", "in the first cell, the atoms of the sheet's lowest plane lie from 1.62 to 2.73 Å over the contact's top plane, and the barriers are means over places that differ by up to 0.63 eV", "in the second cell, the contact's top atoms have rearranged, by up to 0.48 Å over the learned potential's relaxation and DFT's, while the slab's underside was held flat, so the barriers and the step in the vacuum level include any change that this makes in the contact", "in the second cell, the atoms of the sheet's lowest plane lie from 1.62 to 2.72 Å over the contact's top plane, and the barriers are means over places that differ by up to 0.63 eV", "a bond in the sheet has changed by over 10%, so the barriers only say where the free sheet's edges would lie"]}, "run_times": ["starting structure from the learned potential PET-MAD, 2 runs (147 to 174 atoms): 103 to 201 s each on 16 vCPUs (AMD EPYC, Intel Xeon).", "r²SCAN+rVV10 relaxation in our DFT code, 2 runs (147 to 174 atoms): 1,060 to 2,755 s each on 60 vCPUs (AMD EPYC).", "r²SCAN+rVV10 single point in our DFT code, 2 runs (147 to 174 atoms): 227 to 278 s each on 60 vCPUs (AMD EPYC).", "r²SCAN+rVV10 single points on the whole and its two parts in our DFT code, 2 runs (147 to 174 atoms): 252 to 340 s each on 60 vCPUs (AMD EPYC)."]}